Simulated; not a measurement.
{"material": "amorphous SiO₂/largely crystalline HfO₂ with an oxide layer of 75% Sm and 25% Al", "family": "dipole layers between amorphous silica and largely crystalline hafnia", "design": {"dopant": "Sm", "codopant": "Al", "share": 25}, "added_cations_1e14_per_cm2": {"Al": 1.81, "Sm": 5.44}, "method": "Learned potentials made this structure. NEP89 quenched the two films, and PET-MAD relaxed them, and then, with every mass set to 25 u, melted the middle of the stack at 5000 K, held it at 3200 K for 4.5 ps, cooled it to 1400 K in 9 ps and then to 100 K, and relaxed it. r²SCAN in our DFT code at 500 eV (PAW, Γ point, dipole correction) then relaxed it for up to 12 steps, towards 0.12 eV/Å. Atoms tagged 0 stayed where the potentials put them, and those tagged 2 moved as one body. The undoped stacks' and crystalline oxides' values were calculated beforehand in our DFT code, with the same PAW files. A threshold shift is the vacuum step of a blank, which is the same stack with a layer of HfO₂, less this stack's. The learned potential is poor for open 4f shells, so it melted Y in place of Sm, and only the DFT relaxation tells the two apart. There Sm is trivalent, with its 4f electrons held in the core, so their levels are left out of the gap.", "check_against_measurements": "This method missed its check: for six elements, differences between mean shifts were 0.32 V off, where 0.25 was allowed and predicting no change gives 0.44. That supports a large change's direction, and not its size. The other quantities are unchecked. Measured with Al alone, in other stacks: +40 mV for each 10¹⁴/cm² (Suarez-Segovia et al., IEEE Electron Device Letters), and +0.12 V for 0.56 nm of its oxide (Zheng et al., IEEE Transactions on Electron Devices, 2022). No measured shift was compared for Sm.", "limits": "There is no silicon channel, gate metal or fixed charge, and the layer was put at the interface by hand. The potentials have no explicit long-range electrostatics. PET-MAD's energies favour large dipoles more than r²SCAN's do, so it probably exaggerates differences between layers. The slab's free faces can set its gap. The melt's height is fixed by an assumed volume for each oxide, which the added thickness mostly repeats.", "note": "This is one small glass. Its step scatters from glass to glass by 0.6 to 1.2 V, depending on the layer, so only the mean of many is a prediction. A state's shares are as our DFT code divides it among the atoms, and another division would give other shares.", "caution": "Some of these results are doubtful; see the notes after them.", "zero_of_the_shifts": "The blank only adds HfO₂ to HfO₂, which should shift nothing, yet its vacuum step lies 0.26 ± 0.05 V from that of the stack with no layer, for an unknown cause. So the zero of these shifts is unsure by about that much, and those from the blank were mostly more negative than the measured ones.", "threshold_shift_of_all_cells_V": {"mean": -0.41, "standard_error": 0.08, "cells": 128, "mean_from_the_stack_with_no_layer": -0.145}, "r2SCAN": {"vacuum_step_hafnia_less_silica_eV": -1.969, "slab_gap_eV": 3.463, "highest_filled_state_shares": {"O": 0.94, "Si": 0.01, "Hf": 0.01, "Sm": 0.02, "Al": 0.01}, "lowest_empty_state_shares": {"O": 0.4, "Si": 0.0, "Hf": 0.59, "Sm": 0.01, "Al": 0.0}, "threshold_shift_V": 0.025, "largest_force_left_eV_per_angstrom": 0.119, "dopants": {"Al": {"effective_coordination_number": 3.99, "oxygen_bond_angstrom": 1.742, "share_of_its_oxygens_on_Si": 0.57, "share_of_its_oxygens_on_Hf": 0.29}, "Sm": {"effective_coordination_number": 5.22, "oxygen_bond_angstrom": 2.341, "share_of_its_oxygens_on_Si": 0.33, "share_of_its_oxygens_on_Hf": 0.7}}, "Si_O_Si_bridges": 39, "oxygens_on_one_Si": 18, "O_O_bonds": 0}, "structure_from_the_learned_potentials": {"cell_angstrom": [10.5, 10.5, 29.0], "elements": "O O O O O Si Si O Si Si Si Si O O O O O O Si O O O Si O Si Si O Si Si O O O O O O Si O O O O Si O O O O Si Si Si O O O Si Si Si O O O O O O O Si O O O Si O O Si Si O O Hf Hf O Hf Hf O Hf O O O O O Hf O O O O Hf O O Hf Hf Hf Hf Hf O Hf O O Hf Hf O O O O O O O O Hf O O Hf O Hf O O O O O Hf O O Hf O O O O O Hf O O O O Hf O Hf O O O Hf O O Sm O O Al O Sm O Sm Sm O O Sm O O O Sm O O Al", "tags": "11100010101011010011110001001100010111001110101101010011110111000111000021212112221112111112212111112221211122222222222121111112212221112112122211111111111111111111", "positions_angstrom": [[7.491, 0.833, 9.65], [1.024, 7.932, 9.489], [2.658, 9.08, 15.599], [3.056, 2.138, 5.297], [9.836, 2.84, 7.59], [6.588, 8.017, 8.547], [0.18, 3.385, 16.999], [6.633, 6.939, 7.342], [2.62, 8.199, 9.308], [5.746, 5.693, 6.855], [6.706, 3.906, 12.256], [9.728, 3.36, 6.036], [9.119, 9.487, 10.515], [8.695, 10.105, 17.365], [7.892, 8.933, 8.392], [1.564, 1.844, 12.101], [4.562, 0.267, 6.464], [6.863, 2.815, 7.53], [7.715, 6.369, 10.739], [9.762, 3.126, 11.64], [4.105, 6.485, 12.915], [6.562, 7.294, 10.011], [1.737, 2.535, 6.131], [1.404, 1.349, 7.207], [3.181, 6.99, 6.71], [0.162, 6.535, 9.839], [0.522, 5.616, 8.539], [4.098, 9.515, 7.331], [9.018, 9.696, 12.125], [7.122, 2.344, 11.83], [2.936, 9.624, 8.483], [5.341, 8.984, 8.22], [10.031, 4.957, 6.161], [9.656, 0.744, 12.175], [1.696, 6.51, 6.309], [0.173, 1.88, 11.283], [3.376, 8.116, 10.758], [4.97, 8.811, 12.805], [3.284, 7.019, 8.345], [5.412, 4.876, 8.216], [1.678, 2.739, 13.487], [0.465, 1.564, 9.738], [7.687, 4.001, 13.61], [1.871, 3.975, 6.899], [5.187, 3.931, 12.706], [6.883, 3.196, 5.935], [3.616, 7.915, 12.347], [1.5, 8.843, 14.452], [3.531, 8.483, 6.208], [0.767, 10.273, 14.537], [0.426, 2.668, 5.175], [5.826, 10.234, 12.688], [5.512, 3.273, 8.33], [0.095, 1.511, 8.162], [9.007, 6.537, 9.779], [8.038, 6.804, 12.266], [0.514, 6.126, 11.339], [5.307, 6.935, 19.348], [6.562, 4.777, 5.806], [5.474, 0.392, 11.242], [9.82, 8.641, 12.988], [8.518, 10.168, 9.167], [9.449, 0.382, 8.065], [4.343, 6.039, 6.13], [8.344, 2.953, 5.328], [6.399, 1.534, 10.583], [5.537, 2.655, 9.814], [7.093, 4.863, 11.001], [0.892, 5.282, 7.001], [4.426, 1.811, 6.088], [4.299, 2.592, 7.511], [5.72, 2.302, 5.24], [7.425, 1.991, 23.395], [7.953, 1.449, 16.733], [2.172, 0.847, 23.814], [6.913, 2.762, 19.906], [3.925, 1.998, 23.395], [5.622, 9.784, 20.04], [8.95, 2.348, 13.443], [2.169, 6.101, 23.822], [0.422, 3.251, 21.816], [9.172, 8.541, 23.764], [1.305, 4.242, 16.234], [9.125, 3.412, 16.419], [3.514, 3.306, 19.576], [5.677, 0.847, 23.818], [2.216, 8.357, 13.073], [6.261, 0.433, 17.717], [8.231, 1.932, 18.791], [7.574, 9.879, 19.074], [5.184, 1.974, 19.665], [0.42, 5.776, 22.008], [3.92, 7.251, 23.392], [3.666, 8.031, 19.839], [9.173, 9.908, 22.286], [7.488, 4.733, 15.821], [7.22, 6.226, 19.56], [6.011, 4.53, 20.104], [1.809, 0.563, 16.057], [0.18, 3.965, 18.512], [9.17, 6.099, 23.825], [0.422, 1.994, 23.395], [5.674, 9.912, 22.289], [8.358, 1.111, 14.839], [5.672, 6.103, 23.822], [2.1, 7.047, 19.176], [2.423, 9.73, 20.157], [2.131, 4.628, 20.222], [7.425, 0.526, 21.997], [5.672, 3.289, 23.769], [9.173, 3.286, 23.778], [2.172, 9.915, 22.286], [2.169, 8.542, 23.758], [0.421, 8.502, 21.805], [7.423, 7.248, 23.394], [0.421, 0.529, 22.0], [9.172, 4.658, 22.303], [7.432, 3.249, 21.816], [5.668, 8.543, 23.764], [2.653, 1.615, 19.188], [3.923, 8.503, 21.806], [7.198, 5.6, 17.66], [1.815, 7.808, 17.179], [5.933, 5.816, 15.231], [3.207, 6.456, 16.594], [4.369, 0.323, 18.585], [6.813, 8.261, 15.868], [7.427, 8.498, 21.808], [3.921, 5.775, 22.009], [2.555, 1.873, 14.568], [3.926, 0.529, 22.002], [5.672, 4.663, 22.3], [2.174, 3.288, 23.77], [3.698, 0.926, 16.773], [9.039, 5.371, 20.156], [8.616, 6.289, 15.01], [0.42, 7.25, 23.392], [2.247, 4.188, 13.081], [0.454, 5.65, 19.426], [9.171, 0.842, 23.816], [9.212, 10.151, 20.168], [7.424, 5.775, 22.008], [2.169, 4.662, 22.298], [3.924, 3.251, 21.813], [0.031, 6.856, 17.799], [8.907, 7.988, 16.596], [0.516, 1.765, 17.138], [7.416, 9.707, 12.635], [3.843, 4.809, 13.422], [5.519, 0.684, 13.898], [0.667, 0.428, 19.3], [7.804, 7.952, 18.692], [4.725, 2.137, 15.242], [6.666, 7.363, 13.932], [3.894, 8.824, 18.003], [6.568, 2.909, 16.232], [5.327, 7.126, 17.011], [0.188, 2.838, 14.157], [1.138, 9.706, 17.585], [0.632, 7.645, 15.204], [10.132, 6.536, 13.242], [3.778, 3.998, 17.814], [3.927, 4.195, 15.067], [2.984, 4.705, 16.428]]}, "structure_after_r2SCAN": {"cell_angstrom": [10.5, 10.5, 29.0], "elements": "O O O O O Si Si O Si Si Si Si O O O O O O Si O O O Si O Si Si O Si Si O O O O O O Si O O O O Si O O O O Si Si Si O O O Si Si Si O O O O O O O Si O O O Si O O Si Si O O Hf Hf O Hf Hf O Hf O O O O O Hf O O O O Hf O O Hf Hf Hf Hf Hf O Hf O O Hf Hf O O O O O O O O Hf O O Hf O Hf O O O O O Hf O O Hf O O O O O Hf O O O O Hf O Hf O O O Hf O O Sm O O Al O Sm O Sm Sm O O Sm O O O Sm O O Al", "tags": "11100010101011010011110001001100010111001110101101010011110111000111000021212112221112111112212111112221211122222222222121111112212221112112122211111111111111111111", "positions_angstrom": [[7.488, 0.863, 9.663], [1.022, 8.001, 9.398], [2.991, 9.669, 15.472], [3.056, 2.138, 5.297], [9.836, 2.84, 7.59], [6.588, 8.017, 8.547], [0.493, 4.05, 16.871], [6.633, 6.939, 7.342], [2.622, 8.224, 9.276], [5.746, 5.693, 6.855], [6.807, 4.082, 12.205], [9.728, 3.36, 6.036], [9.156, 9.599, 10.552], [9.064, 10.83, 17.415], [7.892, 8.933, 8.392], [1.645, 2.128, 12.01], [4.562, 0.267, 6.464], [6.863, 2.815, 7.53], [7.817, 6.485, 10.693], [9.832, 3.31, 11.465], [4.314, 6.759, 12.741], [6.591, 7.377, 10.043], [1.737, 2.535, 6.131], [1.404, 1.349, 7.207], [3.181, 6.99, 6.71], [0.176, 6.613, 9.763], [0.522, 5.616, 8.539], [4.098, 9.515, 7.331], [9.042, 9.957, 12.136], [7.227, 2.515, 11.796], [2.936, 9.624, 8.483], [5.341, 8.984, 8.22], [10.031, 4.957, 6.161], [9.74, 0.968, 12.154], [1.696, 6.51, 6.309], [0.247, 2.043, 11.208], [3.391, 8.267, 10.711], [4.999, 9.12, 12.792], [3.284, 7.019, 8.345], [5.412, 4.876, 8.216], [1.816, 3.146, 13.291], [0.525, 1.574, 9.713], [7.797, 4.284, 13.519], [1.871, 3.975, 6.899], [5.295, 4.075, 12.705], [6.883, 3.196, 5.935], [3.735, 8.173, 12.274], [1.794, 9.312, 14.414], [3.531, 8.483, 6.208], [1.024, 10.723, 14.398], [0.426, 2.668, 5.175], [5.836, 10.539, 12.703], [5.512, 3.273, 8.33], [0.095, 1.511, 8.162], [9.036, 6.635, 9.653], [8.283, 6.936, 12.162], [0.569, 6.27, 11.261], [5.646, 7.699, 19.349], [6.562, 4.777, 5.806], [5.439, 0.646, 11.264], [9.703, 8.941, 13.163], [8.509, 10.183, 9.169], [9.449, 0.382, 8.065], [4.343, 6.039, 6.13], [8.344, 2.953, 5.328], [6.466, 1.673, 10.584], [5.576, 2.773, 9.837], [7.156, 5.005, 10.936], [0.892, 5.282, 7.001], [4.426, 1.811, 6.088], [4.299, 2.592, 7.511], [5.72, 2.302, 5.24], [7.748, 2.831, 23.295], [8.234, 2.074, 16.722], [2.496, 1.688, 23.714], [7.279, 3.551, 19.804], [4.248, 2.838, 23.294], [5.888, 10.538, 19.994], [9.114, 2.723, 13.354], [2.492, 6.941, 23.722], [0.745, 4.091, 21.716], [9.496, 9.381, 23.664], [1.534, 4.963, 16.054], [9.426, 3.995, 16.348], [3.931, 4.14, 19.473], [6.0, 1.687, 23.718], [2.338, 8.581, 13.055], [6.577, 1.075, 17.687], [8.608, 2.7, 18.734], [7.832, 10.529, 19.044], [5.568, 2.74, 19.532], [0.743, 6.616, 21.908], [4.243, 8.091, 23.292], [3.995, 8.78, 19.779], [9.496, 10.749, 22.185], [7.751, 5.303, 15.898], [7.542, 6.951, 19.516], [6.264, 5.29, 20.034], [2.096, 1.128, 15.894], [0.537, 4.613, 18.396], [9.493, 6.939, 23.725], [0.745, 2.834, 23.295], [5.997, 10.752, 22.189], [8.553, 1.587, 14.839], [5.995, 6.943, 23.721], [2.416, 7.781, 19.16], [2.832, 10.577, 19.999], [2.488, 5.391, 20.125], [7.748, 1.366, 21.897], [5.995, 4.129, 23.669], [9.496, 4.126, 23.677], [2.495, 10.755, 22.186], [2.492, 9.382, 23.658], [0.744, 9.342, 21.705], [7.746, 8.088, 23.294], [0.744, 1.369, 21.899], [9.495, 5.498, 22.202], [7.755, 4.089, 21.716], [5.992, 9.384, 23.664], [3.019, 2.468, 19.133], [4.246, 9.343, 21.706], [7.503, 6.164, 17.698], [2.136, 8.479, 17.174], [6.185, 6.324, 15.27], [3.465, 7.137, 16.479], [4.574, 1.082, 18.587], [7.176, 8.867, 15.706], [7.75, 9.338, 21.708], [4.244, 6.615, 21.909], [2.755, 2.392, 14.396], [4.249, 1.369, 21.902], [5.995, 5.503, 22.2], [2.497, 4.129, 23.669], [3.909, 1.562, 16.727], [9.361, 6.045, 20.073], [8.877, 6.707, 14.97], [0.744, 8.09, 23.291], [2.402, 4.556, 12.803], [0.778, 6.311, 19.33], [9.494, 1.682, 23.715], [9.477, 10.899, 20.109], [7.747, 6.615, 21.908], [2.492, 5.502, 22.198], [4.247, 4.091, 21.712], [0.356, 7.512, 17.771], [9.306, 8.761, 16.385], [0.902, 2.447, 16.968], [7.429, 10.021, 12.574], [3.98, 5.13, 13.218], [5.615, 0.98, 13.926], [0.895, 1.261, 19.132], [8.071, 8.63, 18.56], [5.022, 2.728, 15.118], [6.967, 7.772, 13.789], [4.17, 9.527, 17.936], [6.828, 3.502, 16.27], [5.643, 7.83, 16.952], [0.348, 3.359, 13.987], [1.391, 10.366, 17.443], [0.932, 8.194, 15.252], [10.456, 6.803, 13.271], [4.074, 4.77, 17.673], [4.063, 4.784, 14.909], [3.231, 5.404, 16.278]]}, "notes_on_the_results": {"known_limit": "Where our DFT code holds a lanthanide's 4f shell in the core, it uses pslibrary's PAW files with an added f projector. That projector was set by agreement with VASP, so a repeat in VASP isn't wholly independent. "}, "run_times": ["melt and quench of 2 cells with the learned potential PET-MAD, 64 runs (164 atoms): 2,030 to 4,439 s each on 4 vCPUs (AMD EPYC, Intel Xeon).", "r²SCAN relaxation in our DFT code, 128 runs (164 atoms): 111 to 1,265 s each on 16 vCPUs (AMD EPYC, Intel Xeon).", "HSE06 single point in our DFT code, 4 runs (164 atoms): 467 to 897 s each on 16 vCPUs (AMD EPYC, Intel Xeon)."]}